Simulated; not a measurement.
{"formula": "KGdCoO3", "space_group": "Cmcm", "property": "a calculation that gave no result", "of": {"calculation": "magnetocrystalline anisotropy", "settings": {"functional": "r2SCAN", "self-consistent": true}}, "method": {"name": "magnetocrystalline anisotropy, for the crystal as relaxed in r²SCAN+U (U = 2.3 eV on Co)", "program": "dft"}, "notes": ["The remaining notes are on the crystal's structure and ground state.", "In our tests on oxides, the gap in r²SCAN with a U missed measured ones by 0.5 eV on average, and was about as often too wide as too narrow.", "r²SCAN+U can choose the wrong magnetic order, or give one to a crystal that really has none."], "caution": "The crystal's structure or ground state is in some doubt; see the notes after the results.", "structure": {"cell": {"a": 3.555, "b": 12.005, "c": 9.363}, "sites": [["K", "4c", 0, 0.2686, 0.25], ["Gd", "4a", 0, 0, 0], ["Co", "4c", 0, 0.5407, 0.25], ["O", "4c", 0, 0.9548, 0.25], ["O", "8f", 0, 0.3888, 0.5669]], "relaxed_in": "r²SCAN+U (U = 2.3 eV on Co)", "starting_structure": "a calculated one from the Open Quantum Materials Database"}, "ground_state": {"method": "r²SCAN+U", "program": "dft", "energy_above_hull_meV_per_atom": 111, "magnetic_order": "ferrimagnetic", "kind_of_order_is_decided_in_this_method": false}, "notes_on_the_results": {"notes": ["The anisotropy is not settled, since the spins' response to spin–orbit coupling comes out unstable. An unstable response may be the method's fault, or the calculated collinear order may be no minimum.", "The remaining notes are on the crystal's structure and ground state.", "The magnetic order is undecided, since the lowest states are too close to rank with confidence."]}, "run_times": {"this_calculation": ["r²SCAN single point with force-theorem magnetic anisotropy, stopped by an error, 3 runs (12 atoms, 81 k-points, spin-polarised): 28 to 31 s each on 16 vCPUs, summing to 88 s."]}}